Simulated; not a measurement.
{"formula": "W3O6(P2O7)", "space_group": "P2_1/m", "property": "band gap", "method": {"name": "HSE06, without phonons or spin–orbit coupling", "program": "dft", "known_error": "In our tests HSE06 left no gap in two magnets that are measured to have one of about 1 eV or more."}, "notes": ["Those differ slightly, which adds to the error of any difference between the runs, and can by itself fail a check.", "The calculation keeps the crystal's symmetry, so it could miss a gap that needs orbitals or charges to order, or atoms to pair.", "Spin–orbit coupling, which is left out, can open a gap in a partly filled 4d or 5d shell.", "An atomic sphere holds only a third to three quarters of a 4d or 5d ion's spin.", "The remaining notes are on the crystal's structure and ground state.", "r²SCAN+U can choose the wrong magnetic order, or give one to a crystal that really has none.", "With a U, an order of the d orbitals can distort a crystal far more than it really does."], "caution": "Some of these results are doubtful; see the notes after them.", "values": {"band_gap_eV": 0.0, "sizes_of_the_largest_moments_within_atomic_spheres_μB": {"W": 0.6}}, "structure": {"cell": {"a": 12.047, "b": 5.342, "c": 15.583, "beta": 90.1}, "sites": [["W", "2e", 0.0843, 0.25, 0.3661], ["W", "2e", 0.131, 0.25, 0.6041], ["W", "2e", 0.2013, 0.25, 0.8389], ["W", "2e", 0.585, 0.25, 0.1405], ["W", "2e", 0.6279, 0.25, 0.9009], ["W", "2e", 0.7023, 0.25, 0.6617], ["P", "2e", 0.2024, 0.25, 0.0635], ["P", "2e", 0.4815, 0.25, 0.3521], ["P", "2e", 0.7014, 0.25, 0.4378], ["P", "2e", 0.9836, 0.25, 0.1532], ["O", "2e", 0.0423, 0.25, 0.2391], ["O", "2e", 0.0727, 0.25, 0.0783], ["O", "2e", 0.1264, 0.25, 0.4821], ["O", "2e", 0.1574, 0.25, 0.7264], ["O", "2e", 0.2164, 0.25, 0.9675], ["O", "2e", 0.5431, 0.25, 0.2688], ["O", "2e", 0.5706, 0.25, 0.4283], ["O", "2e", 0.6265, 0.25, 0.0164], ["O", "2e", 0.6613, 0.25, 0.7709], ["O", "2e", 0.7235, 0.25, 0.5328], ["O", "4f", 0.0255, 0.0008, 0.6132], ["O", "4f", 0.082, 0.5132, 0.8622], ["O", "4f", 0.1938, 0.5017, 0.3345], ["O", "4f", 0.2475, 0.0126, 0.1038], ["O", "4f", 0.2548, 0.5129, 0.6038], ["O", "4f", 0.3032, 0.0039, 0.8336], ["O", "4f", 0.4145, 0.0134, 0.3673], ["O", "4f", 0.4733, 0.5037, 0.1159]], "relaxed_in": "r²SCAN+U (U = 3 eV on W)", "starting_structure": "a measured one from the Crystallography Open Database"}, "ground_state": {"method": "r²SCAN+U", "program": "dft", "energy_above_hull_meV_per_atom": 11, "band_gap_eV": 0.0, "magnetic_order": "ferrimagnetic", "kind_of_order_is_decided_in_this_method": false}, "notes_on_the_results": {"notes": ["Neither spin has a gap at the Fermi level in HSE06.", "HSE06's state is the lower of two that were found with the d or f orbitals filled differently, by 1 meV per atom.", "The remaining notes are on the crystal's structure and ground state.", "The crystal's relaxation began in space group Pnma with 72 atoms in the primitive cell, and didn't keep that symmetry.", "The magnetic order is undecided, since the lowest states are too close to rank with confidence.", "Against the structure on which the magnetic orders were first compared, the lowest one's relaxation shifts atoms by up to 0.14 Å.", "The ground state's Fermi level lies about 1.5 eV above a gap of about 1.0 eV, with 8 electrons between them for every 72 atoms.", "The crystal comes out as a metal with its U, which suits insulators: a U favours moments, and an order of charges or orbitals that would open a gap can be missed.", "The ground state leaves out spin–orbit coupling, which is strong on W, and can change or remove the moments, and with them the order and any gap."]}, "run_times": {"this_property": ["HSE06 single point with band energies, 2 runs (72 atoms, 4 k-points, bands at 7 k-points, spin-polarised): 37 to 53 min each on 32 vCPUs (AMD EPYC).", "PBEsol+U single point, 6 runs (72 atoms, 4 k-points, spin-polarised): 53 to 84 s each on 4 vCPUs (AMD EPYC), summing to 7.3 min.", "PBEsol+U search for the lowest filling of the orbitals (72 atoms, 4 k-points, spin-polarised, light settings): 8.5 min on 16 vCPUs (AMD EPYC).", "PBEsol+U single point (72 atoms, 4 k-points, spin-polarised): 3.0 min on 4 vCPUs (AMD EPYC).", "Together these used 51 vCPU-hours."]}}